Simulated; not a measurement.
{"formula": "Nb2Se", "space_group": "C2/m", "property": "relaxed structure and formation energy", "method": {"name": "r²SCAN", "program": "dft", "known_error": "On compounds other than oxides and halides in our tests, it missed measured formation enthalpies by 0.06 eV per atom and volumes by 1.6% on average. Its competing phases and elements may have used any of our builds. Put on one zero, their energies agreed within 0.13 meV per atom in nine of ten, but about one magnetic run in fifty ended in another state."}, "notes": ["A learned potential took the relaxation's first steps, and DFT finished it. No distortion of lower symmetry was looked for, except any that an order of spins or orbitals brings, so the crystal may be unstable against one.", "The hull is built from a list of measured and predicted phases of these elements, in the same method. Most of those were relaxed by a learned potential and then loosely by DFT, which in a few left the potential's cell as it was.", "In our tests the cohesive energies of 22 transition metals missed by 0.4 eV per atom on average, and a compound carries its elements' errors in proportion.", "The states at the Fermi level are averaged over about 0.1 eV.", "A label such as Nb1 counts that element's sites, in the structure's order.", "The formation energy is relative to bcc Nb and trigonal Se."], "values": {"formation_energy_eV_per_atom": -0.621, "energy_above_hull_meV_per_atom": 0, "cohesive_energy_eV_per_atom": 5.75, "band_gap_eV": 0.0, "states_at_fermi_level_per_eV_per_atom": 0.53, "unenhanced_sommerfeld_coefficient_mJ_per_K2_per_mol_of_atoms": 1.24, "density_g_per_cm3": 7.81, "volume_Å3_per_atom": 18.77, "magnetic_order": "none", "dimensions_of_bonding": 3, "is_polar": false, "nearest_neighbours_Å": {"Nb–Se": 2.63}, "neighbours": {"Nb1": "2 Se at 2.63 Å and 11 Nb at 2.83 to 3.43 Å", "Nb2": "5 Se (3 at 2.64 and 2 at 2.70 Å) and 8 Nb at 2.95 to 3.44 Å", "Nb3": "2 Se at 2.80 and 2.89 Å and 12 Nb at 2.83 to 3.43 Å", "Nb4": "3 Se (2 at 2.72 and 1 at 2.83 Å) and 11 Nb (6 at 2.88 to 2.96 and 5 at 3.42 to 3.56 Å)", "Se1": "6 Nb (3 at 2.64, 2 at 2.72 and 1 at 2.80 Å)", "Se2": "6 Nb at 2.63 to 2.89 Å"}, "lowest_mixture_of_other_formulas": [{"formula": "Nb3Se4", "space_group": "P6_3/m", "share_of_atoms": 0.583, "formation_energy_eV_per_atom": -1.028, "structure_is_from": "the Materials Project"}, {"formula": "Nb", "share_of_atoms": 0.417}], "energy_above_that_mixture_meV_per_atom": -21}, "measured": ["Measured at an unlisted temperature: a = 13.992 Å, b = 3.422 Å, c = 9.283 Å and β = 91.76° (Conard et al., Acta Crystallographica B 25, 1729, 1969; COD 2106860). The relaxed volume is 1.4% larger. In the measured cell, the relaxed fractional coordinates put every atom within 0.06 Å of its measured place.", "Measured: volume 18.51 Å³/atom (diffraction)."], "structure": {"cell": {"a": 14.044, "b": 3.434, "c": 9.35, "beta": 92.42}, "sites": [["Nb", "4i", 0.0849, 0, 0.3978], ["Nb", "4i", 0.2172, 0, 0.1221], ["Nb", "4i", 0.2565, 0, 0.6229], ["Nb", "4i", 0.4141, 0, 0.3546], ["Se", "4i", 0.1401, 0, 0.8594], ["Se", "4i", 0.4235, 0, 0.8148]], "relaxed_in": "r²SCAN", "before_relaxation": {"source": "a measured one from the Crystallography Open Database", "space_group": "C2/m", "cell": {"a": 13.992, "b": 3.422, "c": 9.283, "beta": 91.76}, "sites": [["Nb", "4i", 0.0839, 0, 0.3988], ["Nb", "4i", 0.2155, 0, 0.1251], ["Nb", "4i", 0.2568, 0, 0.6228], ["Nb", "4i", 0.4127, 0, 0.3491], ["Se", "4i", 0.141, 0, 0.8627], ["Se", "4i", 0.4253, 0, 0.8157]]}}, "notes_on_the_results": {"notes": ["Through its 2 to 5 Se, each Nb shares edges with 1 to 8 Nb, and corners with 6 to 13 Nb (Nb–Se–Nb 61 to 141°).", "Another structure of this formula, one built by analogy with a form of Ta₂Se, in space group P4/nmm, lies 2 meV per atom above the crystal, which counts as a tie, and its volume is about 5% larger.", "The relaxed crystal is itself among the listed phases, one from the Materials Project, and the Materials Project or the COD lists a sample in its space group.", "No lower state came from starting with parallel or opposed spins."]}, "run_times": {"relaxation_and_ground_state": ["r²SCAN single point, 2 runs (12 atoms): 14 s (144 k-points, light settings) and 17 s (40 k-points, spin-polarised) on 4 vCPUs (AMD EPYC).", "r²SCAN single point, 9 runs: from 7 s (12 atoms, 144 k-points, spin-polarised, light settings) to 24 s (24 atoms, 72 k-points, spin-polarised, light settings) on 16 vCPUs (AMD EPYC), summing to 1.9 min.", "r²SCAN relaxation (12 atoms, 180 k-points, 8 steps): 18 s on 16 vCPUs (AMD EPYC).", "r²SCAN single point with band energies (12 atoms, 225 k-points, bands at 264 k-points): 17 s on 16 vCPUs (AMD EPYC).", "Together these used 43 vCPU-minutes."]}}